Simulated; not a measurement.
{"formula": "Ti5Pd4Cu", "space_group": "Pmmm", "property": "orbital make-up of the electronic states", "method": {"name": "r²SCAN, with Löwdin's projections of the states", "program": "our DFT code", "known_error": "In our tests on 61 crystals, our DFT code and VASP agreed within 0.05 eV on a centre and 1 point on a share nine times in ten, but another choice of orbitals often changes a share by 10 to 60% of itself, and typically moves a centre by 0.1 eV, or by 0.3 for an early metal's d and 0.7 for a metal's p."}, "notes": ["Our DFT code projects the states on free atoms' orbitals, made orthogonal by Löwdin's method, and our own script averages over energy, so counts and shares are approximate.", "A shell's centre is the mean energy of the middle 80% of its filled states, over all its element's atoms, and its marks are the means around their 10% and 90% points. Its count includes its share of the bonds, so a formally empty shell has one too.", "Energies are from the Fermi level, and states are counted down to −12 eV, or −17 for Ti 3d. A shell may have gaps between its marks, so its centre is a mean and needn't be a level. Weight in a distant band can pull a mark far out, and the centre too.", "Densities of states are of both spins, and are converged to about 5%, except beside narrow peaks and in dips. Those at the Fermi level are averaged over about 0.1 eV, so beside a steep edge they take in its tail.", "The rest of the states lies in shells that aren't named, such as most elements' outer s, or in no orbital, as between the atoms. Most metals' empty p shells aren't projected on, so their neighbours' counts and shares take in part of that weight.", "The remaining notes are on the crystal's structure and ground state.", "r²SCAN can give a metal moments that are too large, or that the real one lacks, and can choose the wrong order."], "caution": "The crystal's structure or ground state is in some doubt; see the notes after the results.", "structure": {"cell": {"a": 2.823, "b": 3.844, "c": 13.976}, "sites": [["Ti", "1a", 0, 0, 0], ["Ti", "2q", 0, 0, 0.2019], ["Ti", "2q", 0, 0, 0.4064], ["Pd", "2t", 0.5, 0.5, 0.1015], ["Pd", "2t", 0.5, 0.5, 0.3048], ["Cu", "1h", 0.5, 0.5, 0.5]], "relaxed_in": "r²SCAN", "starting_structure": "a calculated one from the Alexandria database"}, "values": {"filled_shells": {"Ti 3d": {"electrons_per_atom": 2.9, "centre_eV": -1.73, "lower_mark_eV": -4.6, "upper_mark_eV": -0.2}, "Pd 4d": {"electrons_per_atom": 9.2, "centre_eV": -3.87, "lower_mark_eV": -5.0, "upper_mark_eV": -2.3}, "Cu 3d": {"electrons_per_atom": 9.6, "centre_eV": -3.37, "lower_mark_eV": -4.2, "upper_mark_eV": -2.4}}, "states_at_the_fermi_level_per_eV_per_atom": 0.78, "mean_states_per_eV_per_atom_in_ranges_from_the_fermi_level": {"−1.5 to 0 eV": 0.83, "−0.3 to 0 eV": 0.86, "0 to 0.3 eV": 0.79, "0 to 1.5 eV": 1.02}, "shares_at_the_fermi_level_percent": {"Ti 3d": 71, "Pd 4d": 13, "Cu 3d": 2, "the rest": 14}, "states_at_the_fermi_level_per_eV_per_atom_of_its_element": {"Ti 3d": 1.11, "Pd 4d": 0.25, "Cu 3d": 0.16}}, "ground_state": {"method": "r²SCAN", "program": "our DFT code", "energy_above_hull_meV_per_atom": 49, "magnetic_order": "antiferromagnetic", "kind_of_order_is_decided_in_this_method": false}, "notes_on_the_results": {"notes": ["Within 1.5 eV of the Fermi level the density of states, per eV and atom and averaged over about 0.1 eV, is highest (1.30) at +1.10 eV. Within 1.5 eV of the Fermi level it is lowest (0.51) at the lower end of that range.", "The remaining notes are on the crystal's structure and ground state.", "The crystal's relaxation began in space group P4/mmm with 10 atoms in the primitive cell, and didn't keep that symmetry.", "The magnetic order is undecided, since the lowest states are too close to rank with confidence."]}, "run_times": {"this_property": ["Our DFT code, r²SCAN single point with density of states (20 atoms, 195 k-points, 1,035-point k-mesh for the density of states, spin-polarised): 2.6 min on 16 vCPUs (Intel Xeon)."]}}